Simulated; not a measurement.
{"formula": "Ni4Rh3Zn", "space_group": "I4/mmm", "property": "Bader charges", "method": {"name": "r²SCAN, with Bader's analysis of the density", "program": "our DFT code", "known_error": "In our tests on over 100 crystals, our DFT code's and VASP's mean charges of an element differed by 0.01 e in the median, and by about 0.3 e at most, in perchlorates, where our DFT code's match a calculation with all the electrons."}, "notes": ["Sites are numbered by element in the order of the structure's list, and are given only where an element's atoms differ by 0.05 e or more.", "A Bader charge is not an oxidation state: in a salt it's usually smaller, and in an alloy it also counts how the atoms share the space.", "Our own script averages the atoms' charges, and gives any maximum of the density on a bond between two like atoms of a non-metal or metalloid to those atoms.", "Electrons between the atoms, as in an electride, count as an atom's unless the density has a maximum there.", "The remaining notes are on the crystal's structure and ground state.", "r²SCAN can give a metal moments that are too large, or that the real one lacks, and can choose the wrong order."], "caution": "The crystal's structure or ground state is in some doubt; see the notes after the results.", "values": {"mean_charges_e": {"Ni": 0.11, "Rh": -0.27, "Zn": 0.38}, "charges_of_unlike_sites_e": {"Rh1": -0.45, "Rh2": -0.18}, "mean_basin_volumes_Å3": {"Ni": 10.9, "Rh": 14.7, "Zn": 10.8}}, "structure": {"cell": {"a": 3.669, "c": 14.589}, "sites": [["Ni", "8g", 0, 0.5, 0.1261], ["Rh", "2a", 0, 0, 0], ["Rh", "4e", 0, 0, 0.2518], ["Zn", "2b", 0, 0, 0.5]], "relaxed_in": "r²SCAN", "starting_structure": "a calculated one from the Alexandria database"}, "ground_state": {"method": "r²SCAN", "program": "our DFT code", "energy_above_hull_meV_per_atom": 64, "magnetic_order": "ferromagnetic"}, "notes_on_the_results": {"notes": ["The remaining notes are on the crystal's structure and ground state.", "The ground state leaves out spin–orbit coupling, which is strong on Rh, and can change or remove the moments, and with them the order and any gap."]}, "run_times": {"this_property": ["Our DFT code, r²SCAN single point with Bader charges (8 atoms, 1,125 k-points, spin-polarised): 2.5 min on 4 vCPUs (Intel Xeon)."]}}